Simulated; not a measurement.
{"material": "amorphous Ge₀.₇Ti₀.₃O₂ on 4H-SiC", "family": "amorphous insulators on GaN and silicon carbide", "design": {"channel": "4H-SiC", "host": "Ge", "guest": "Ti", "share": 0.3, "nitrogen": 0}, "what": "one periodic stack of amorphous Ge₀.₇Ti₀.₃O₂ and 4H-SiC(0001), with two interfaces", "formula": "Ti10C120Ge24H24O80Si120", "method": "Quenched from the melt with the learned potential PET-MAD, and partly relaxed in r²SCAN with the channel's inner planes held. The barriers use this stack's line-up, HSE06 edges for the channel, and dielectric-dependent PBE0 edges for the vibrating glass. The channel is two mirrored halves, whose backs are capped with hydrogen and face each other across a gap.", "check_against_measurements": {"summary": "Barriers for holes were compared with 18 photoemission values from three groups, mostly of simple oxides on GaN. A change of insulator within one group's values was 0.63 eV off, against 1.03 eV for predicting no change, but among the metal oxides alone it was hardly better than predicting no change. Barriers for electrons failed the same check (1.6 eV off, no better than no change), and oxynitrides, the interface's own dipole and the other properties are unchecked.", "properties": {"barrier for holes": {"bar": "missed, with an error in a change of 0.63 eV, where 0.5 was allowed and predicting no change gives 1.03", "least_change_taken_as_resolved": "0.65 eV"}}, "failed": {"barrier for electrons": "an error in a change of 1.63 eV, against a bar of 0.50 and 1.60 for predicting no change"}}, "known_limit": "Against 12 measured cases on GaN and SiC, ten of this method's conduction edges were within about 0.8 eV, as often high as low. MgO's was about 3 eV too low, and that of an oxide of Al and Ti 1.5 eV too high. So a change in the barrier for electrons between insulators was no better than predicting none.", "caveats": ["By our own rule, a cell is partly crystallised if its cations' strongest Bragg peak is over half a perfect crystal's. Glassy ones have 0.15 to 0.4 of it, and some lie between.", "The hybrid's gaps of these glasses can miss those of real films by about 2 eV either way. Silica's is 9.9 eV against a measured 8.9 (Afanas'ev and Stesmans, 2000), and MgO's barriers on GaN are 2.3 eV for holes and 0.1 for electrons, against a measured 1.2 and 2.8 (Supardan and colleagues, 2019)."], "quench_ps": 14.1, "partly_crystallised": false, "strongest_bragg_peak_of_the_cations": 0.256, "barriers_ev": {"electrons": 0.32, "holes": 3.351}, "r2scan_gap_at_one_k_point_ev": 2.047, "largest_force_left_ev_angstrom": 0.115, "structure_from_learned_potential": {"lattice_angstrom": [[9.228, 5.328, 0.0], [-9.228, 5.328, 0.0], [0.0, 0.0, 45.829]], "sites_fractional": [["Si", 0.9939, 0.5019, 0.5978], ["Si", 0.163, 0.8318, 0.5984], ["Si", 0.9983, 0.9991, 0.598], ["Si", 0.169, 0.3417, 0.5988], ["Si", 0.3295, 0.6682, 0.5964], ["Si", 0.3308, 0.1655, 0.5983], ["Si", 0.4989, 0.5076, 0.5986], ["Si", 0.663, 0.8373, 0.5984], ["Si", 0.4975, 0.0016, 0.5969], ["Si", 0.6681, 0.3373, 0.5981], ["Si", 0.8306, 0.6679, 0.597], ["Si", 0.8332, 0.1694, 0.598], ["C", 0.163, 0.6669, 0.5839], ["C", 0.3301, 0.9994, 0.5839], ["C", 0.1651, 0.1699, 0.5855], ["C", 0.3334, 0.5036, 0.5834], ["C", 0.4977, 0.8354, 0.5837], ["C", 0.4984, 0.3367, 0.5858], ["C", 0.6656, 0.6713, 0.5844], ["C", 0.832, 0.0016, 0.5847], ["C", 0.6657, 0.1687, 0.5843], ["C", 0.8301, 0.5023, 0.583], ["C", 0.9986, 0.8335, 0.5838], ["C", 0.9995, 0.3362, 0.5847], ["Si", 0.1657, 0.6667, 0.543], ["Si", 0.3325, 0.9996, 0.5431], ["Si", 0.1663, 0.1673, 0.5437], ["Si", 0.3333, 0.5003, 0.5428], ["Si", 0.4998, 0.8336, 0.5428], ["Si", 0.4997, 0.3341, 0.5438], ["Si", 0.6664, 0.6675, 0.5432], ["Si", 0.8331, 0.0, 0.5434], ["Si", 0.6667, 0.1672, 0.5432], ["Si", 0.8328, 0.5004, 0.5427], ["Si", 0.9999, 0.8332, 0.543], ["Si", 0.0001, 0.3339, 0.5434], ["C", 0.1667, 0.5, 0.5294], ["C", 0.3333, 0.8333, 0.5294], ["C", 0.1667, 1.0, 0.5294], ["C", 0.3333, 0.3333, 0.5294], ["C", 0.5, 0.6667, 0.5294], ["C", 0.5, 0.1667, 0.5294], ["C", 0.6667, 0.5, 0.5294], ["C", 0.8333, 0.8333, 0.5294], ["C", 0.6667, 1.0, 0.5294], ["C", 0.8333, 0.3333, 0.5294], ["C", 0.0, 0.6667, 0.5294], ["C", 0.0, 0.1667, 0.5294], ["Si", 0.1667, 0.5, 0.4881], ["Si", 0.3333, 0.8333, 0.4881], ["Si", 0.1667, 1.0, 0.4881], ["Si", 0.3333, 0.3333, 0.4881], ["Si", 0.5, 0.6667, 0.4881], ["Si", 0.5, 0.1667, 0.4881], ["Si", 0.6667, 0.5, 0.4881], ["Si", 0.8333, 0.8333, 0.4881], ["Si", 0.6667, 1.0, 0.4881], ["Si", 0.8333, 0.3333, 0.4881], ["Si", 0.0, 0.6667, 0.4881], ["Si", 0.0, 0.1667, 0.4881], ["C", 0.1667, 0.6667, 0.4743], ["C", 0.3333, 0.0, 0.4743], ["C", 0.1667, 0.1667, 0.4743], ["C", 0.3333, 0.5, 0.4743], ["C", 0.5, 0.8333, 0.4743], ["C", 0.5, 0.3333, 0.4743], ["C", 0.6667, 0.6667, 0.4743], ["C", 0.8333, 0.0, 0.4743], ["C", 0.6667, 0.1667, 0.4743], ["C", 0.8333, 0.5, 0.4743], ["C", 0.0, 0.8333, 0.4743], ["C", 0.0, 0.3333, 0.4743], ["Si", 0.1667, 0.6667, 0.4331], ["Si", 0.3333, 0.0, 0.4331], ["Si", 0.1667, 0.1667, 0.4331], ["Si", 0.3333, 0.5, 0.4331], ["Si", 0.5, 0.8333, 0.4331], ["Si", 0.5, 0.3333, 0.4331], ["Si", 0.6667, 0.6667, 0.4331], ["Si", 0.8333, 0.0, 0.4331], ["Si", 0.6667, 0.1667, 0.4331], ["Si", 0.8333, 0.5, 0.4331], ["Si", 0.0, 0.8333, 0.4331], ["Si", 0.0, 0.3333, 0.4331], ["C", 1.0, 0.5, 0.4195], ["C", 0.1667, 0.8333, 0.4195], ["C", 0.0, 0.0, 0.4195], ["C", 0.1667, 0.3333, 0.4195], ["C", 0.3333, 0.6667, 0.4195], ["C", 0.3333, 0.1667, 0.4195], ["C", 0.5, 0.5, 0.4195], ["C", 0.6667, 0.8333, 0.4195], ["C", 0.5, 1.0, 0.4195], ["C", 0.6667, 0.3333, 0.4195], ["C", 0.8333, 0.6667, 0.4195], ["C", 0.8333, 0.1667, 0.4195], ["Si", 1.0, 0.5, 0.3782], ["Si", 0.1667, 0.8333, 0.3782], ["Si", 0.0, 0.0, 0.3782], ["Si", 0.1667, 0.3333, 0.3782], ["Si", 0.3333, 0.6667, 0.3782], ["Si", 0.3333, 0.1667, 0.3782], ["Si", 0.5, 0.5, 0.3782], ["Si", 0.6667, 0.8333, 0.3782], ["Si", 0.5, 1.0, 0.3782], ["Si", 0.6667, 0.3333, 0.3782], ["Si", 0.8333, 0.6667, 0.3782], ["Si", 0.8333, 0.1667, 0.3782], ["C", 0.1667, 0.6667, 0.3644], ["C", 0.3333, 0.0, 0.3644], ["C", 0.1667, 0.1667, 0.3644], ["C", 0.3333, 0.5, 0.3644], ["C", 0.5, 0.8333, 0.3644], ["C", 0.5, 0.3333, 0.3644], ["C", 0.6667, 0.6667, 0.3644], ["C", 0.8333, 0.0, 0.3644], ["C", 0.6667, 0.1667, 0.3644], ["C", 0.8333, 0.5, 0.3644], ["C", 0.0, 0.8333, 0.3644], ["C", 0.0, 0.3333, 0.3644], ["H", 0.1667, 0.6667, 0.3411], ["H", 0.3333, 0.0, 0.3411], ["H", 0.1667, 0.1667, 0.3411], ["H", 0.3333, 0.5, 0.3411], ["H", 0.5, 0.8333, 0.3411], ["H", 0.5, 0.3333, 0.3411], ["H", 0.6667, 0.6667, 0.3411], ["H", 0.8333, 0.0, 0.3411], ["H", 0.6667, 0.1667, 0.3411], ["H", 0.8333, 0.5, 0.3411], ["H", 0.0, 0.8333, 0.3411], ["H", 0.0, 0.3333, 0.3411], ["Si", 0.0009, 0.4956, 0.9974], ["Si", 0.1765, 0.8389, 0.9975], ["Si", 0.0066, 0.0031, 0.9993], ["Si", 0.1674, 0.3353, 0.0019], ["Si", 0.3368, 0.666, 0.0003], ["Si", 0.3332, 0.1714, 0.0029], ["Si", 0.5052, 0.4984, 0.9992], ["Si", 0.6665, 0.8315, 0.001], ["Si", 0.5052, 0.0022, 0.0023], ["Si", 0.6657, 0.3314, 0.9999], ["Si", 0.8323, 0.6679, 0.9976], ["Si", 0.8353, 0.1687, 0.9995], ["C", 0.1671, 0.6664, 0.0117], ["C", 0.3361, 0.0031, 0.0141], ["C", 0.1659, 0.1682, 0.0153], ["C", 0.3374, 0.4997, 0.0135], ["C", 0.5011, 0.8327, 0.0147], ["C", 0.5025, 0.3341, 0.0149], ["C", 0.6682, 0.666, 0.014], ["C", 0.8362, 0.0009, 0.0125], ["C", 0.6712, 0.169, 0.0144], ["C", 0.8356, 0.5009, 0.0114], ["C", 0.0043, 0.8337, 0.0114], ["C", 0.0006, 0.3341, 0.0141], ["Si", 0.166, 0.6665, 0.0539], ["Si", 0.3333, 0.0001, 0.0551], ["Si", 0.166, 0.1667, 0.0557], ["Si", 0.3345, 0.5001, 0.0549], ["Si", 0.5, 0.8327, 0.0554], ["Si", 0.5008, 0.3339, 0.0554], ["Si", 0.6669, 0.6662, 0.0548], ["Si", 0.8341, 0.0003, 0.0544], ["Si", 0.6679, 0.1675, 0.0552], ["Si", 0.8341, 0.5006, 0.0538], ["Si", 0.0007, 0.833, 0.0538], ["Si", 0.9997, 0.3337, 0.055], ["C", 0.1667, 0.5, 0.0686], ["C", 0.3333, 0.8333, 0.0686], ["C", 0.1667, 1.0, 0.0686], ["C", 0.3333, 0.3333, 0.0686], ["C", 0.5, 0.6667, 0.0686], ["C", 0.5, 0.1667, 0.0686], ["C", 0.6667, 0.5, 0.0686], ["C", 0.8333, 0.8333, 0.0686], ["C", 0.6667, 1.0, 0.0686], ["C", 0.8333, 0.3333, 0.0686], ["C", 0.0, 0.6667, 0.0686], ["C", 0.0, 0.1667, 0.0686], ["Si", 0.1667, 0.5, 0.1099], ["Si", 0.3333, 0.8333, 0.1099], ["Si", 0.1667, 1.0, 0.1099], ["Si", 0.3333, 0.3333, 0.1099], ["Si", 0.5, 0.6667, 0.1099], ["Si", 0.5, 0.1667, 0.1099], ["Si", 0.6667, 0.5, 0.1099], ["Si", 0.8333, 0.8333, 0.1099], ["Si", 0.6667, 1.0, 0.1099], ["Si", 0.8333, 0.3333, 0.1099], ["Si", 0.0, 0.6667, 0.1099], ["Si", 0.0, 0.1667, 0.1099], ["C", 0.1667, 0.6667, 0.1236], ["C", 0.3333, 0.0, 0.1236], ["C", 0.1667, 0.1667, 0.1236], ["C", 0.3333, 0.5, 0.1236], ["C", 0.5, 0.8333, 0.1236], ["C", 0.5, 0.3333, 0.1236], ["C", 0.6667, 0.6667, 0.1236], ["C", 0.8333, 0.0, 0.1236], ["C", 0.6667, 0.1667, 0.1236], ["C", 0.8333, 0.5, 0.1236], ["C", 0.0, 0.8333, 0.1236], ["C", 0.0, 0.3333, 0.1236], ["Si", 0.1667, 0.6667, 0.1648], ["Si", 0.3333, 0.0, 0.1648], ["Si", 0.1667, 0.1667, 0.1648], ["Si", 0.3333, 0.5, 0.1648], ["Si", 0.5, 0.8333, 0.1648], ["Si", 0.5, 0.3333, 0.1648], ["Si", 0.6667, 0.6667, 0.1648], ["Si", 0.8333, 0.0, 0.1648], ["Si", 0.6667, 0.1667, 0.1648], ["Si", 0.8333, 0.5, 0.1648], ["Si", 0.0, 0.8333, 0.1648], ["Si", 0.0, 0.3333, 0.1648], ["C", 1.0, 0.5, 0.1784], ["C", 0.1667, 0.8333, 0.1784], ["C", 0.0, 0.0, 0.1784], ["C", 0.1667, 0.3333, 0.1784], ["C", 0.3333, 0.6667, 0.1784], ["C", 0.3333, 0.1667, 0.1784], ["C", 0.5, 0.5, 0.1784], ["C", 0.6667, 0.8333, 0.1784], ["C", 0.5, 1.0, 0.1784], ["C", 0.6667, 0.3333, 0.1784], ["C", 0.8333, 0.6667, 0.1784], ["C", 0.8333, 0.1667, 0.1784], ["Si", 1.0, 0.5, 0.2198], ["Si", 0.1667, 0.8333, 0.2198], ["Si", 0.0, 0.0, 0.2198], ["Si", 0.1667, 0.3333, 0.2198], ["Si", 0.3333, 0.6667, 0.2198], ["Si", 0.3333, 0.1667, 0.2198], ["Si", 0.5, 0.5, 0.2198], ["Si", 0.6667, 0.8333, 0.2198], ["Si", 0.5, 1.0, 0.2198], ["Si", 0.6667, 0.3333, 0.2198], ["Si", 0.8333, 0.6667, 0.2198], ["Si", 0.8333, 0.1667, 0.2198], ["C", 0.1667, 0.6667, 0.2335], ["C", 0.3333, 0.0, 0.2335], ["C", 0.1667, 0.1667, 0.2335], ["C", 0.3333, 0.5, 0.2335], ["C", 0.5, 0.8333, 0.2335], ["C", 0.5, 0.3333, 0.2335], ["C", 0.6667, 0.6667, 0.2335], ["C", 0.8333, 0.0, 0.2335], ["C", 0.6667, 0.1667, 0.2335], ["C", 0.8333, 0.5, 0.2335], ["C", 0.0, 0.8333, 0.2335], ["C", 0.0, 0.3333, 0.2335], ["H", 0.1667, 0.6667, 0.2569], ["H", 0.3333, 0.0, 0.2569], ["H", 0.1667, 0.1667, 0.2569], ["H", 0.3333, 0.5, 0.2569], ["H", 0.5, 0.8333, 0.2569], ["H", 0.5, 0.3333, 0.2569], ["H", 0.6667, 0.6667, 0.2569], ["H", 0.8333, 0.0, 0.2569], ["H", 0.6667, 0.1667, 0.2569], ["H", 0.8333, 0.5, 0.2569], ["H", 0.0, 0.8333, 0.2569], ["H", 0.0, 0.3333, 0.2569], ["O", 0.1561, 0.9392, 0.6808], ["O", 0.92, 0.3414, 0.9039], ["Ge", 0.7098, 0.665, 0.7422], ["O", 0.5197, 0.4889, 0.9636], ["O", 0.3479, 0.1477, 0.8682], ["Ge", 0.676, 0.6004, 0.8106], ["O", 0.1561, 0.3296, 0.9655], ["Ge", 0.19, 0.9783, 0.8716], ["O", 0.2135, 0.3089, 0.783], ["O", 0.3771, 0.4492, 0.8627], ["O", 0.3246, 0.5854, 0.8139], ["O", 0.3533, 0.1504, 0.7756], ["O", 0.1131, 0.9497, 0.8377], ["O", 0.8403, 0.1691, 0.6333], ["Ge", 0.8067, 0.1732, 0.6699], ["O", 0.9987, 0.4719, 0.9614], ["O", 0.6494, 0.8418, 0.6342], ["O", 0.6534, 0.0164, 0.6808], ["O", 0.422, 0.9583, 0.749], ["O", 0.8001, 0.8498, 0.9138], ["Ge", 0.4992, 0.1309, 0.7649], ["O", 0.3026, 0.2863, 0.9195], ["Ti", 0.5026, 0.3105, 0.9409], ["O", 0.9771, 0.5073, 0.6327], ["O", 0.7878, 0.2943, 0.8438], ["O", 0.612, 0.5921, 0.7748], ["Ge", 0.2191, 0.6749, 0.8791], ["O", 0.5886, 0.151, 0.7985], ["Ge", 0.24, 0.8155, 0.7499], ["Ge", 0.042, 0.1991, 0.8004], ["O", 0.8136, 0.6753, 0.9623], ["Ti", 0.4029, 0.3235, 0.8848], ["O", 0.0185, 0.1817, 0.9235], ["O", 0.4258, 0.12, 0.9251], ["O", 0.8245, 0.6626, 0.6333], ["Ge", 0.2679, 0.2278, 0.7558], ["O", 0.0835, 0.0095, 0.8966], ["O", 0.2423, 0.6627, 0.765], ["O", 0.0318, 0.2476, 0.8355], ["O", 0.6097, 0.6851, 0.8336], ["O", 0.3235, 0.193, 0.9674], ["Ge", 0.6971, 0.3207, 0.8149], ["Ge", 0.4304, 0.613, 0.8451], ["O", 0.6693, 0.4937, 0.6757], ["O", 0.5165, 0.0022, 0.9673], ["O", 0.1402, 0.7274, 0.8157], ["Ti", 0.1671, 0.7176, 0.6778], ["O", 0.3262, 0.6694, 0.6324], ["Ge", 0.3784, 0.9584, 0.9422], ["Ge", 0.7923, 0.4212, 0.7496], ["O", 0.3367, 0.659, 0.9653], ["O", 0.1551, 0.8279, 0.6342], ["Ge", 0.3294, 0.5233, 0.6544], ["O", 0.9946, 0.9769, 0.6333], ["Ge", 0.1234, 0.4796, 0.7579], ["Ti", 0.3398, 0.0389, 0.6634], ["O", 0.1137, 0.0991, 0.736], ["Ti", 0.4794, 0.3757, 0.6976], ["O", 0.3525, 0.4092, 0.68], ["Ge", 0.9246, 0.0186, 0.9011], ["Ge", 0.5212, 0.872, 0.6581], ["Ge", 0.9537, 0.0141, 0.7569], ["O", 0.8627, 0.7095, 0.8091], ["Ti", 0.9216, 0.2773, 0.8652], ["O", 0.8466, 0.3562, 0.6807], ["O", 0.5716, 0.3996, 0.9054], ["O", 0.33, 0.1474, 0.6334], ["O", 0.2103, 0.8624, 0.9619], ["O", 0.966, 0.6528, 0.6755], ["O", 0.0355, 0.0225, 0.9638], ["O", 0.1683, 0.4055, 0.7289], ["O", 0.4106, 0.3482, 0.7345], ["O", 0.6321, 0.2616, 0.7404], ["Ge", 0.1664, 0.1873, 0.9463], ["O", 0.8125, 0.8556, 0.7435], ["O", 0.957, 0.4326, 0.7356], ["O", 0.0177, 0.0132, 0.7934], ["O", 0.6448, 0.3186, 0.9644], ["O", 0.1693, 0.736, 0.7161], ["O", 0.6575, 0.8195, 0.9654], ["O", 0.1177, 0.8529, 0.7669], ["O", 0.1889, 0.3709, 0.6339], ["O", 0.4375, 0.1888, 0.6875], ["O", 0.0961, 0.5245, 0.8553], ["O", 0.8229, 0.8139, 0.6793], ["O", 0.8367, 0.1771, 0.9636], ["O", 0.9159, 0.152, 0.7701], ["Ge", 0.1568, 0.5747, 0.818], ["Ti", 0.0533, 0.8357, 0.8058], ["O", 0.596, 0.6121, 0.7118], ["O", 0.8175, 0.584, 0.7363], ["O", 0.4068, 0.8496, 0.9178], ["O", 0.9573, 0.2037, 0.6917], ["O", 0.8126, 0.4358, 0.7872], ["Ge", 0.036, 0.387, 0.7012], ["Ge", 0.3776, 0.6777, 0.9286], ["Ge", 0.9585, 0.3149, 0.9399], ["O", 0.3638, 0.8711, 0.6756], ["O", 0.0521, 0.4279, 0.7933], ["O", 0.8523, 0.0866, 0.8758], ["O", 0.4965, 0.5367, 0.634], ["O", 0.6174, 0.4249, 0.8256], ["O", 0.2107, 0.5734, 0.91], ["Ge", 0.825, 0.4904, 0.6555], ["O", 0.1825, 0.8165, 0.8832], ["O", 0.3935, 0.7348, 0.864], ["O", 0.6861, 0.3454, 0.6334], ["Ti", 0.6841, 0.7089, 0.9396], ["Ti", 0.9882, 0.8429, 0.6593], ["Ti", 0.652, 0.6655, 0.6704], ["O", 0.4819, 0.6976, 0.6746], ["O", 0.5116, 0.6426, 0.918], ["O", 0.4933, 0.9962, 0.6329], ["O", 0.1643, 0.5327, 0.6784]]}, "structure_after_r2scan": {"lattice_angstrom": [[9.228, 5.328, 0.0], [-9.228, 5.328, 0.0], [0.0, 0.0, 45.829]], "sites_fractional": [["Si", 0.9943, 0.4995, 0.5978], ["Si", 0.1624, 0.8295, 0.5983], ["Si", 0.9968, 0.9959, 0.5982], ["Si", 0.1682, 0.3379, 0.5986], ["Si", 0.3289, 0.6653, 0.5965], ["Si", 0.3302, 0.1631, 0.5982], ["Si", 0.4987, 0.5043, 0.5982], ["Si", 0.6619, 0.8347, 0.5981], ["Si", 0.4961, 0.9987, 0.5969], ["Si", 0.6677, 0.334, 0.598], ["Si", 0.8296, 0.6645, 0.5971], ["Si", 0.8322, 0.1662, 0.5976], ["C", 0.163, 0.6648, 0.5842], ["C", 0.3296, 0.9974, 0.584], ["C", 0.164, 0.1667, 0.5856], ["C", 0.3329, 0.5012, 0.5835], ["C", 0.4964, 0.8327, 0.5837], ["C", 0.4983, 0.3341, 0.5858], ["C", 0.6654, 0.669, 0.5846], ["C", 0.8314, 0.9989, 0.5847], ["C", 0.6645, 0.1656, 0.5844], ["C", 0.8302, 0.4998, 0.5832], ["C", 0.9976, 0.8309, 0.584], ["C", 0.999, 0.3339, 0.5849], ["Si", 0.1658, 0.6663, 0.543], ["Si", 0.3323, 0.9991, 0.543], ["Si", 0.166, 0.1667, 0.5437], ["Si", 0.3333, 0.5001, 0.5428], ["Si", 0.4994, 0.8331, 0.5428], ["Si", 0.4997, 0.3336, 0.5437], ["Si", 0.6664, 0.6672, 0.5432], ["Si", 0.833, 0.9995, 0.5433], ["Si", 0.6664, 0.1666, 0.5431], ["Si", 0.8328, 0.5, 0.5427], ["Si", 0.9997, 0.8327, 0.543], ["Si", 0.0, 0.3335, 0.5434], ["C", 0.1667, 0.5, 0.5294], ["C", 0.3333, 0.8333, 0.5294], ["C", 0.1667, 1.0, 0.5294], ["C", 0.3333, 0.3333, 0.5294], ["C", 0.5, 0.6667, 0.5294], ["C", 0.5, 0.1667, 0.5294], ["C", 0.6667, 0.5, 0.5294], ["C", 0.8333, 0.8333, 0.5294], ["C", 0.6667, 1.0, 0.5294], ["C", 0.8333, 0.3333, 0.5294], ["C", 0.0, 0.6667, 0.5294], ["C", 0.0, 0.1667, 0.5294], ["Si", 0.1667, 0.5, 0.4881], ["Si", 0.3333, 0.8333, 0.4881], ["Si", 0.1667, 1.0, 0.4881], ["Si", 0.3333, 0.3333, 0.4881], ["Si", 0.5, 0.6667, 0.4881], ["Si", 0.5, 0.1667, 0.4881], ["Si", 0.6667, 0.5, 0.4881], ["Si", 0.8333, 0.8333, 0.4881], ["Si", 0.6667, 1.0, 0.4881], ["Si", 0.8333, 0.3333, 0.4881], ["Si", 0.0, 0.6667, 0.4881], ["Si", 0.0, 0.1667, 0.4881], ["C", 0.1667, 0.6667, 0.4743], ["C", 0.3333, 0.0, 0.4743], ["C", 0.1667, 0.1667, 0.4743], ["C", 0.3333, 0.5, 0.4743], ["C", 0.5, 0.8333, 0.4743], ["C", 0.5, 0.3333, 0.4743], ["C", 0.6667, 0.6667, 0.4743], ["C", 0.8333, 0.0, 0.4743], ["C", 0.6667, 0.1667, 0.4743], ["C", 0.8333, 0.5, 0.4743], ["C", 0.0, 0.8333, 0.4743], ["C", 0.0, 0.3333, 0.4743], ["Si", 0.1667, 0.6667, 0.4331], ["Si", 0.3333, 0.0, 0.4331], ["Si", 0.1667, 0.1667, 0.4331], ["Si", 0.3333, 0.5, 0.4331], ["Si", 0.5, 0.8333, 0.4331], ["Si", 0.5, 0.3333, 0.4331], ["Si", 0.6667, 0.6667, 0.4331], ["Si", 0.8333, 0.0, 0.4331], ["Si", 0.6667, 0.1667, 0.4331], ["Si", 0.8333, 0.5, 0.4331], ["Si", 0.0, 0.8333, 0.4331], ["Si", 0.0, 0.3333, 0.4331], ["C", 1.0, 0.5, 0.4195], ["C", 0.1667, 0.8333, 0.4195], ["C", 0.0, 0.0, 0.4195], ["C", 0.1667, 0.3333, 0.4195], ["C", 0.3333, 0.6667, 0.4195], ["C", 0.3333, 0.1667, 0.4195], ["C", 0.5, 0.5, 0.4195], ["C", 0.6667, 0.8333, 0.4195], ["C", 0.5, 1.0, 0.4195], ["C", 0.6667, 0.3333, 0.4195], ["C", 0.8333, 0.6667, 0.4195], ["C", 0.8333, 0.1667, 0.4195], ["Si", 1.0, 0.5, 0.3782], ["Si", 0.1667, 0.8333, 0.3782], ["Si", 0.0, 0.0, 0.3782], ["Si", 0.1667, 0.3333, 0.3782], ["Si", 0.3333, 0.6667, 0.3782], ["Si", 0.3333, 0.1667, 0.3782], ["Si", 0.5, 0.5, 0.3782], ["Si", 0.6667, 0.8333, 0.3782], ["Si", 0.5, 1.0, 0.3782], ["Si", 0.6667, 0.3333, 0.3782], ["Si", 0.8333, 0.6667, 0.3782], ["Si", 0.8333, 0.1667, 0.3782], ["C", 0.1667, 0.6667, 0.3644], ["C", 0.3333, 0.0, 0.3644], ["C", 0.1667, 0.1667, 0.3644], ["C", 0.3333, 0.5, 0.3644], ["C", 0.5, 0.8333, 0.3644], ["C", 0.5, 0.3333, 0.3644], ["C", 0.6667, 0.6667, 0.3644], ["C", 0.8333, 0.0, 0.3644], ["C", 0.6667, 0.1667, 0.3644], ["C", 0.8333, 0.5, 0.3644], ["C", 0.0, 0.8333, 0.3644], ["C", 0.0, 0.3333, 0.3644], ["H", 0.1667, 0.6667, 0.3411], ["H", 0.3333, 0.0, 0.3411], ["H", 0.1667, 0.1667, 0.3411], ["H", 0.3333, 0.5, 0.3411], ["H", 0.5, 0.8333, 0.3411], ["H", 0.5, 0.3333, 0.3411], ["H", 0.6667, 0.6667, 0.3411], ["H", 0.8333, 0.0, 0.3411], ["H", 0.6667, 0.1667, 0.3411], ["H", 0.8333, 0.5, 0.3411], ["H", 0.0, 0.8333, 0.3411], ["H", 0.0, 0.3333, 0.3411], ["Si", 0.0, 0.4946, 0.9978], ["Si", 0.1754, 0.837, 0.998], ["Si", 0.0054, 0.9995, 0.9998], ["Si", 0.1648, 0.3331, 0.0015], ["Si", 0.3359, 0.6647, 0.0003], ["Si", 0.3327, 0.17, 0.0032], ["Si", 0.5044, 0.4967, 0.9993], ["Si", 0.6658, 0.8298, 0.0011], ["Si", 0.5047, 0.9997, 0.0024], ["Si", 0.6653, 0.3294, 0.0002], ["Si", 0.8316, 0.6656, 0.9983], ["Si", 0.8344, 0.166, 0.9997], ["C", 0.1668, 0.6651, 0.0118], ["C", 0.336, 0.0022, 0.014], ["C", 0.165, 0.1672, 0.0152], ["C", 0.3356, 0.4974, 0.013], ["C", 0.5004, 0.8307, 0.0148], ["C", 0.5022, 0.3327, 0.0149], ["C", 0.6672, 0.6645, 0.0142], ["C", 0.8355, 0.9987, 0.0125], ["C", 0.6705, 0.1668, 0.0143], ["C", 0.8348, 0.4991, 0.0117], ["C", 0.0035, 0.8311, 0.0119], ["C", 0.9997, 0.3325, 0.0141], ["Si", 0.1659, 0.6662, 0.054], ["Si", 0.3334, 0.0001, 0.0552], ["Si", 0.1658, 0.1668, 0.0557], ["Si", 0.3341, 0.4994, 0.0547], ["Si", 0.4999, 0.8323, 0.0554], ["Si", 0.5008, 0.3337, 0.0555], ["Si", 0.6665, 0.6658, 0.0549], ["Si", 0.8338, 0.9998, 0.0545], ["Si", 0.6677, 0.1671, 0.0552], ["Si", 0.8338, 0.5001, 0.054], ["Si", 0.0005, 0.8324, 0.054], ["Si", 0.9996, 0.3333, 0.055], ["C", 0.1667, 0.5, 0.0686], ["C", 0.3333, 0.8333, 0.0686], ["C", 0.1667, 1.0, 0.0686], ["C", 0.3333, 0.3333, 0.0686], ["C", 0.5, 0.6667, 0.0686], ["C", 0.5, 0.1667, 0.0686], ["C", 0.6667, 0.5, 0.0686], ["C", 0.8333, 0.8333, 0.0686], ["C", 0.6667, 1.0, 0.0686], ["C", 0.8333, 0.3333, 0.0686], ["C", 0.0, 0.6667, 0.0686], ["C", 0.0, 0.1667, 0.0686], ["Si", 0.1667, 0.5, 0.1099], ["Si", 0.3333, 0.8333, 0.1099], ["Si", 0.1667, 1.0, 0.1099], ["Si", 0.3333, 0.3333, 0.1099], ["Si", 0.5, 0.6667, 0.1099], ["Si", 0.5, 0.1667, 0.1099], ["Si", 0.6667, 0.5, 0.1099], ["Si", 0.8333, 0.8333, 0.1099], ["Si", 0.6667, 1.0, 0.1099], ["Si", 0.8333, 0.3333, 0.1099], ["Si", 0.0, 0.6667, 0.1099], ["Si", 0.0, 0.1667, 0.1099], ["C", 0.1667, 0.6667, 0.1236], ["C", 0.3333, 0.0, 0.1236], ["C", 0.1667, 0.1667, 0.1236], ["C", 0.3333, 0.5, 0.1236], ["C", 0.5, 0.8333, 0.1236], ["C", 0.5, 0.3333, 0.1236], ["C", 0.6667, 0.6667, 0.1236], ["C", 0.8333, 0.0, 0.1236], ["C", 0.6667, 0.1667, 0.1236], ["C", 0.8333, 0.5, 0.1236], ["C", 0.0, 0.8333, 0.1236], ["C", 0.0, 0.3333, 0.1236], ["Si", 0.1667, 0.6667, 0.1648], ["Si", 0.3333, 0.0, 0.1648], ["Si", 0.1667, 0.1667, 0.1648], ["Si", 0.3333, 0.5, 0.1648], ["Si", 0.5, 0.8333, 0.1648], ["Si", 0.5, 0.3333, 0.1648], ["Si", 0.6667, 0.6667, 0.1648], ["Si", 0.8333, 0.0, 0.1648], ["Si", 0.6667, 0.1667, 0.1648], ["Si", 0.8333, 0.5, 0.1648], ["Si", 0.0, 0.8333, 0.1648], ["Si", 0.0, 0.3333, 0.1648], ["C", 1.0, 0.5, 0.1784], ["C", 0.1667, 0.8333, 0.1784], ["C", 0.0, 0.0, 0.1784], ["C", 0.1667, 0.3333, 0.1784], ["C", 0.3333, 0.6667, 0.1784], ["C", 0.3333, 0.1667, 0.1784], ["C", 0.5, 0.5, 0.1784], ["C", 0.6667, 0.8333, 0.1784], ["C", 0.5, 1.0, 0.1784], ["C", 0.6667, 0.3333, 0.1784], ["C", 0.8333, 0.6667, 0.1784], ["C", 0.8333, 0.1667, 0.1784], ["Si", 1.0, 0.5, 0.2198], ["Si", 0.1667, 0.8333, 0.2198], ["Si", 0.0, 0.0, 0.2198], ["Si", 0.1667, 0.3333, 0.2198], ["Si", 0.3333, 0.6667, 0.2198], ["Si", 0.3333, 0.1667, 0.2198], ["Si", 0.5, 0.5, 0.2198], ["Si", 0.6667, 0.8333, 0.2198], ["Si", 0.5, 1.0, 0.2198], ["Si", 0.6667, 0.3333, 0.2198], ["Si", 0.8333, 0.6667, 0.2198], ["Si", 0.8333, 0.1667, 0.2198], ["C", 0.1667, 0.6667, 0.2335], ["C", 0.3333, 0.0, 0.2335], ["C", 0.1667, 0.1667, 0.2335], ["C", 0.3333, 0.5, 0.2335], ["C", 0.5, 0.8333, 0.2335], ["C", 0.5, 0.3333, 0.2335], ["C", 0.6667, 0.6667, 0.2335], ["C", 0.8333, 0.0, 0.2335], ["C", 0.6667, 0.1667, 0.2335], ["C", 0.8333, 0.5, 0.2335], ["C", 0.0, 0.8333, 0.2335], ["C", 0.0, 0.3333, 0.2335], ["H", 0.1667, 0.6667, 0.2569], ["H", 0.3333, 0.0, 0.2569], ["H", 0.1667, 0.1667, 0.2569], ["H", 0.3333, 0.5, 0.2569], ["H", 0.5, 0.8333, 0.2569], ["H", 0.5, 0.3333, 0.2569], ["H", 0.6667, 0.6667, 0.2569], ["H", 0.8333, 0.0, 0.2569], ["H", 0.6667, 0.1667, 0.2569], ["H", 0.8333, 0.5, 0.2569], ["H", 0.0, 0.8333, 0.2569], ["H", 0.0, 0.3333, 0.2569], ["O", 0.1544, 0.9394, 0.6806], ["O", 0.9284, 0.3287, 0.9049], ["Ge", 0.6953, 0.6336, 0.7433], ["O", 0.5198, 0.4872, 0.9636], ["O", 0.3493, 0.1176, 0.8701], ["Ge", 0.6681, 0.5739, 0.8121], ["O", 0.1455, 0.3206, 0.9642], ["Ge", 0.1877, 0.9511, 0.8688], ["O", 0.2041, 0.2739, 0.7835], ["O", 0.3612, 0.4154, 0.8626], ["O", 0.3126, 0.5522, 0.8143], ["O", 0.3441, 0.119, 0.7758], ["O", 0.1503, 0.9365, 0.8322], ["O", 0.8372, 0.162, 0.6329], ["Ge", 0.7994, 0.1601, 0.6692], ["O", 0.9975, 0.4693, 0.9619], ["O", 0.6447, 0.836, 0.634], ["O", 0.6462, 0.0046, 0.6805], ["O", 0.415, 0.9224, 0.7522], ["O", 0.8015, 0.832, 0.9141], ["Ge", 0.4899, 0.0971, 0.767], ["O", 0.2964, 0.2683, 0.9188], ["Ti", 0.5019, 0.306, 0.9413], ["O", 0.9809, 0.5067, 0.6331], ["O", 0.7811, 0.2731, 0.8456], ["O", 0.6028, 0.5645, 0.7764], ["Ge", 0.2049, 0.6446, 0.8789], ["O", 0.5773, 0.1222, 0.801], ["Ge", 0.2324, 0.7836, 0.7495], ["Ge", 0.0312, 0.1691, 0.8007], ["O", 0.8117, 0.6695, 0.9631], ["Ti", 0.3964, 0.2958, 0.8846], ["O", 0.0162, 0.1578, 0.9226], ["O", 0.4256, 0.1153, 0.9267], ["O", 0.8238, 0.6555, 0.6336], ["Ge", 0.2589, 0.1959, 0.7559], ["O", 0.0687, 0.9848, 0.8888], ["O", 0.227, 0.6289, 0.7652], ["O", 0.0202, 0.2177, 0.836], ["O", 0.5977, 0.6552, 0.8351], ["O", 0.3227, 0.1955, 0.9677], ["Ge", 0.6879, 0.2934, 0.8164], ["Ge", 0.4177, 0.5816, 0.8456], ["O", 0.6686, 0.483, 0.6763], ["O", 0.5158, 0.9958, 0.9674], ["O", 0.1146, 0.679, 0.8156], ["Ti", 0.1636, 0.6977, 0.676], ["O", 0.3257, 0.6632, 0.633], ["Ge", 0.3765, 0.9514, 0.9428], ["Ge", 0.7797, 0.388, 0.7509], ["O", 0.3357, 0.6573, 0.9652], ["O", 0.154, 0.8233, 0.6344], ["Ge", 0.3314, 0.5134, 0.6539], ["O", 0.991, 0.9707, 0.6336], ["Ge", 0.1091, 0.4471, 0.7574], ["Ti", 0.3362, 0.0288, 0.6623], ["O", 0.1024, 0.0656, 0.7368], ["Ti", 0.4757, 0.3591, 0.6976], ["O", 0.354, 0.3988, 0.6799], ["Ge", 0.9206, 0.9992, 0.9002], ["Ge", 0.5151, 0.8601, 0.6575], ["Ge", 0.9424, 0.9823, 0.7578], ["O", 0.8537, 0.6864, 0.8124], ["Ti", 0.9159, 0.2554, 0.8663], ["O", 0.8466, 0.3461, 0.6805], ["O", 0.5655, 0.3851, 0.9049], ["O", 0.3272, 0.1421, 0.6334], ["O", 0.2087, 0.8594, 0.9623], ["O", 0.9666, 0.6475, 0.6758], ["O", 0.0369, 0.0136, 0.9645], ["O", 0.1569, 0.3789, 0.728], ["O", 0.4003, 0.3181, 0.7344], ["O", 0.6241, 0.2238, 0.7424], ["Ge", 0.1626, 0.1764, 0.9464], ["O", 0.8021, 0.8232, 0.7445], ["O", 0.9445, 0.4045, 0.7362], ["O", 0.002, 0.9797, 0.7945], ["O", 0.6443, 0.3161, 0.9646], ["O", 0.1652, 0.7148, 0.7151], ["O", 0.6563, 0.8154, 0.9654], ["O", 0.1089, 0.8196, 0.7669], ["O", 0.1897, 0.364, 0.6338], ["O", 0.4415, 0.177, 0.6867], ["O", 0.0869, 0.4888, 0.856], ["O", 0.8171, 0.8005, 0.6797], ["O", 0.8383, 0.1734, 0.9637], ["O", 0.9055, 0.1212, 0.7702], ["Ge", 0.142, 0.5341, 0.8181], ["Ti", 0.0464, 0.8019, 0.8052], ["O", 0.5842, 0.5887, 0.7129], ["O", 0.7971, 0.5467, 0.7372], ["O", 0.3996, 0.8427, 0.9175], ["O", 0.9499, 0.185, 0.6902], ["O", 0.8037, 0.4074, 0.7886], ["Ge", 0.0288, 0.3675, 0.7], ["Ge", 0.3757, 0.6734, 0.9286], ["Ge", 0.9677, 0.3127, 0.9415], ["O", 0.3561, 0.8578, 0.6754], ["O", 0.0415, 0.3887, 0.7929], ["O", 0.8371, 0.0657, 0.8771], ["O", 0.4967, 0.53, 0.634], ["O", 0.609, 0.398, 0.827], ["O", 0.2063, 0.5596, 0.9114], ["Ge", 0.825, 0.4845, 0.6553], ["O", 0.162, 0.7823, 0.8814], ["O", 0.3801, 0.7035, 0.8644], ["O", 0.6878, 0.34, 0.6333], ["Ti", 0.6806, 0.6999, 0.9407], ["Ti", 0.9881, 0.8387, 0.6595], ["Ti", 0.6482, 0.6527, 0.6711], ["O", 0.4806, 0.6874, 0.6751], ["O", 0.5095, 0.6383, 0.9182], ["O", 0.4867, 0.9884, 0.6331], ["O", 0.1615, 0.5157, 0.6784]]}, "definitions": "The barrier for holes is the channel's valence edge less the insulator's, and that for electrons is the insulator's conduction edge less the channel's. By our own rule, the glass's valence edge passes over one filled level for every 20 anions, which in oxides usually puts it 0.2 to 0.7 eV under the highest, and with nitrogen can put it further. Its conduction edge passes over up to as many empty levels that are spread over fewer than ten atoms.", "run_times": ["r²SCAN and HSE06 on the channel's crystal (8 atoms): 8 s on 16 vCPUs (Intel Xeon).", "melt, quench and vibrations of the glass with PET-MAD, 6 runs (111 atoms): 2,378 to 5,101 s each on 4 vCPUs (AMD EPYC).", "r²SCAN relaxation of the glass in the DFT code, 6 runs (111 atoms): 291 to 815 s each on 16 vCPUs (Intel Xeon).", "levels of the glass in the DFT code, once with HSE06 and twice with dielectric-dependent PBE0, 6 runs (111 atoms): 622 to 1,038 s each on 16 vCPUs (Intel Xeon).", "melt and quench of the insulator on the channel with PET-MAD, 10 runs (282 atoms): 1,176 to 2,653 s each on 16 vCPUs (AMD EPYC).", "r²SCAN relaxation of the stack in the DFT code, 10 runs (378 atoms): 269 to 548 s each on 16 vCPUs (Intel Xeon)."]}